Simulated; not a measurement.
{"formula": "Sr3MnHf2O9", "space_group": "P-3m1", "property": "orbital make-up of the electronic states", "method": {"name": "r²SCAN+U (U = 1.7 eV on Mn), with Löwdin's projections of the states", "program": "our DFT code", "known_error": "In our tests on eleven compounds of Cr to Ni, VASP's U, which acts on other orbitals than our DFT code's, gave the d states 1 to 9 points more of the valence edge, in one made the lowest empty state another band's, and moved the d states' centre up by up to 0.4 eV and the anion's p down by up to 0.6 in the five where those were compared, while another choice of orbitals often changes a share by 10 to 60% of itself."}, "notes": ["Our DFT code projects the states on free atoms' orbitals, made orthogonal by Löwdin's method, and our own script averages over energy, so counts and shares are approximate.", "A shell's centre is the mean energy of the middle 80% of its filled states, over all its element's atoms, and its marks are the means around their 10% and 90% points. Its count includes its share of the bonds, so a formally empty shell has one too.", "What a shell has below the lowest energy that is counted, as in the 2s bands of N, O and F, is left out, so its count can be short.", "Energies are from the valence-band top, and states are counted down to −12 eV. A shell may have gaps between its marks, so its centre is a mean and needn't be a level. Weight in a distant band can pull a mark far out, and the centre too.", "The U lowers the filled states of the shell that it acts on and raises the empty ones, so these figures depend on its size.", "The shares of the highest filled and the lowest empty state are means over any states that are degenerate with them. Those within 0.3 eV can differ, since a flatter band nearby can outweigh that state.", "The rest of the states lies in shells that aren't named, such as most elements' outer s, or in no orbital, as between the atoms. Most metals' empty p shells aren't projected on, so their neighbours' counts and shares take in part of that weight.", "The empty d shell of Sr is projected on for the shares, and not for the counts.", "The d shell of Sr is wide enough to take in part of the neighbours' states, so its weight in the filled states can be too high.", "These states are calculated without spin–orbit coupling, which would split Hf 5d.", "The remaining notes are on the crystal's structure and ground state.", "In our tests on oxides, the gap in r²SCAN with a U missed measured ones by 0.5 eV on average, and was about as often too wide as too narrow.", "r²SCAN+U can choose the wrong magnetic order, or give one to a crystal that really has none."], "structure": {"cell": {"a": 5.658, "c": 6.942}, "sites": [["Sr", "1a", 0, 0, 0], ["Sr", "2d", "1/3", "2/3", 0.3374], ["Mn", "1b", 0, 0, 0.5], ["Hf", "2d", "1/3", "2/3", 0.8236], ["O", "3e", 0.5, 0, 0], ["O", "6i", 0.1594, 0.8406, 0.6571]], "relaxed_in": "r²SCAN+U (U = 1.7 eV on Mn)", "starting_structure": "a calculated one from the Alexandria database"}, "values": {"filled_shells": {"Mn 3d": {"electrons_per_atom": 4.7, "centre_eV": -3.83, "lower_mark_eV": -5.0, "upper_mark_eV": -1.0}, "Hf 5d": {"electrons_per_atom": 1.8, "centre_eV": -3.19, "lower_mark_eV": -4.5, "upper_mark_eV": -1.6}, "O 2p": {"electrons_per_atom": 5.1, "centre_eV": -2.12, "lower_mark_eV": -4.3, "upper_mark_eV": -0.5}}, "shares_within_0.3_eV_of_the_valence_band_top_percent": {"O 2p": 97, "Sr 4d": 2, "the rest": 1}, "shares_within_0.3_eV_of_the_conduction_band_bottom_percent": {"Mn 3d": 51, "O 2p": 36, "Hf 5d": 4, "the rest": 9}, "shares_of_the_highest_filled_state_percent": {"O 2p": 99, "the rest": 1}, "shares_of_the_lowest_empty_state_percent": {"Mn 3d": 52, "O 2p": 33, "Hf 5d": 6, "the rest": 9}}, "ground_state": {"method": "r²SCAN+U", "program": "our DFT code", "energy_above_hull_meV_per_atom": 18, "magnetic_order": "antiferromagnetic"}, "run_times": {"this_property": ["Our DFT code, r²SCAN+U single point with density of states, 2 runs (30 atoms, 60 k-points, 480-point k-mesh for the density of states, spin-polarised): 5.4 to 8.0 min each on 16 vCPUs (AMD EPYC).", "Of these, the runs added for the analysis of the shells (methods run: r²SCAN+U) used 86 vCPU-minutes.", "Of these, the runs added for the analysis of the band edges (methods run: r²SCAN+U) used 2.1 vCPU-hours.", "A calculation may also rest on runs that weren't added for it."]}}